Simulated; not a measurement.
{"formula": "KTaWO6", "space_group": "Ima2", "property": "orbital make-up of the electronic states", "method": {"name": "r²SCAN, with Löwdin's projections of the states", "program": "our DFT code", "known_error": "In our tests on 61 crystals, our DFT code and VASP agreed within 0.05 eV on a centre and 1 point on a share nine times in ten, but another choice of orbitals often changes a share by 10 to 60% of itself, and typically moves a centre by 0.1 eV, or by 0.3 for an early metal's d and 0.7 for a metal's p."}, "notes": ["Our DFT code projects the states on free atoms' orbitals, made orthogonal by Löwdin's method, and our own script averages over energy, so counts and shares are approximate.", "A shell's centre is the mean energy of the middle 80% of its filled states, over all its element's atoms, and its marks are the means around their 10% and 90% points. Its count includes its share of the bonds, so a formally empty shell has one too.", "What a shell has below the lowest energy that is counted, as in the 2s bands of N, O and F, is left out, so its count can be short.", "Energies are from the valence-band top, and states are counted down to −12 eV, or −17 for K 3p. A shell may have gaps between its marks, so its centre is a mean and needn't be a level. Weight in a distant band can pull a mark far out, and the centre too.", "The shares of the highest filled and the lowest empty state are means over any states that are degenerate with them. Those within 0.3 eV can differ, since a flatter band nearby can outweigh that state.", "The rest of the states lies in shells that aren't named, such as most elements' outer s, or in no orbital, as between the atoms. Most metals' empty p shells aren't projected on, so their neighbours' counts and shares take in part of that weight.", "These states are calculated without spin–orbit coupling, which would split Ta 5d and W 5d.", "The remaining notes are on the crystal's structure and ground state.", "In a wide-gap oxide of Ti, V, Nb, Ta, Mo or W, the gap in r²SCAN is typically 0 to 15% below the measured edge of absorption, by our tests."], "structure": {"cell": {"a": 7.33, "b": 10.117, "c": 7.619}, "sites": [["K", "4b", 0.25, 0.1652, 0], ["Ta", "4a", 0, 0, 0.3751], ["W", "4b", 0.25, 0.7413, 0.1554], ["O", "4b", 0.25, 0.0694, 0.3611], ["O", "4b", 0.25, 0.6774, 0.3699], ["O", "8c", 0.0691, 0.6293, 0.6852], ["O", "8c", 0.069, 0.6298, 0.051]], "relaxed_in": "r²SCAN", "starting_structure": "a calculated one from the Alexandria database"}, "values": {"filled_shells": {"K 3p": {"electrons_per_atom": 6.0, "centre_eV": -11.6, "lower_mark_eV": -11.7, "upper_mark_eV": -11.6}, "Ta 5d": {"electrons_per_atom": 2.3, "centre_eV": -3.4, "lower_mark_eV": -5.3, "upper_mark_eV": -1.4}, "W 5d": {"electrons_per_atom": 3.0, "centre_eV": -4.08, "lower_mark_eV": -5.5, "upper_mark_eV": -2.0}, "O 2p": {"electrons_per_atom": 4.9, "centre_eV": -2.18, "lower_mark_eV": -4.8, "upper_mark_eV": -0.4}}, "shares_within_0.3_eV_of_the_valence_band_top_percent": {"O 2p": 97, "Ta 5d": 1, "the rest": 2}, "shares_within_0.3_eV_of_the_conduction_band_bottom_percent": {"W 5d": 52, "O 2p": 24, "Ta 5d": 19, "the rest": 4}, "shares_of_the_highest_filled_state_percent": {"O 2p": 99, "the rest": 1}, "shares_of_the_lowest_empty_state_percent": {"W 5d": 51, "Ta 5d": 25, "O 2p": 20, "the rest": 4}}, "ground_state": {"method": "r²SCAN", "program": "our DFT code", "energy_above_hull_meV_per_atom": 0, "magnetic_order": "none"}, "notes_on_the_results": {"notes": ["The highest energy at which K 3p holds most of the states is −11.50 eV, and the next band begins 5.75 eV above that."]}, "run_times": {"this_property": ["Our DFT code, r²SCAN single point with density of states (18 atoms, 5×5×5 k-mesh, 11×11×11 k-mesh for the density of states): 2.1 min on 16 vCPUs (Intel Xeon)."]}}